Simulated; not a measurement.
{"formula": "C9H10BrNO", "space_group": "Cc", "property": "electric field gradients and quadrupole couplings", "method": {"name": "r²SCAN+rVV10", "program": "dft", "known_error": "In our tests on 74 crystals, 83 quadrupole couplings of various elements lay typically 10% from the measured ones, and within 25% four times in five, though small ones can be far off."}, "notes": ["The gradients are for atoms at rest. Vzz is the tensor's principal value of largest size. A coupling is the size of eQVzz/h, for the isotope's tabulated quadrupole moment Q (Stone, IAEA, INDC(NDS)-0833, 2021). A site's number counts its element's sites in the structure's order.", "Our tests had no ²H, and no ¹⁴N in a molecule. Where water or a CH₃, NH₃ or NH₄ group turns, a measured coupling is an average, and can be far smaller.", "The remaining notes are on the crystal's structure and ground state.", "In a crystal of molecules, the gap in r²SCAN+rVV10 was typically 35 to 45% narrower than by G₀W₀ in our tests."], "caution": "Some of these results are doubtful; see the notes after them.", "values": {"sites": {"C1": {"Vzz_1e21_V_per_m2": 3.19, "asymmetry": 0.05}, "C2": {"Vzz_1e21_V_per_m2": 2.67, "asymmetry": 0.27}, "C3": {"Vzz_1e21_V_per_m2": 2.59, "asymmetry": 0.22}, "C4": {"Vzz_1e21_V_per_m2": -3.55, "asymmetry": 0.51}, "C5": {"Vzz_1e21_V_per_m2": 3.08, "asymmetry": 0.33}, "C6": {"Vzz_1e21_V_per_m2": 2.35, "asymmetry": 0.26}, "C7": {"Vzz_1e21_V_per_m2": 3.59, "asymmetry": 0.06}, "C8": {"Vzz_1e21_V_per_m2": 2.65, "asymmetry": 0.24}, "C9": {"Vzz_1e21_V_per_m2": 3.24, "asymmetry": 0.08}, "H1": {"Vzz_1e21_V_per_m2": 2.85, "asymmetry": 0.06, "isotope": "2H", "quadrupole_coupling_size_MHz": 0.197, "highest_NQR_line_MHz": 0.151}, "H2": {"Vzz_1e21_V_per_m2": 2.85, "asymmetry": 0.07, "isotope": "2H", "quadrupole_coupling_size_MHz": 0.197, "highest_NQR_line_MHz": 0.151}, "H3": {"Vzz_1e21_V_per_m2": 2.63, "asymmetry": 0.06, "isotope": "2H", "quadrupole_coupling_size_MHz": 0.182, "highest_NQR_line_MHz": 0.139}, "H4": {"Vzz_1e21_V_per_m2": 2.67, "asymmetry": 0.06, "isotope": "2H", "quadrupole_coupling_size_MHz": 0.185, "highest_NQR_line_MHz": 0.141}, "H5": {"Vzz_1e21_V_per_m2": 2.61, "asymmetry": 0.07, "isotope": "2H", "quadrupole_coupling_size_MHz": 0.181, "highest_NQR_line_MHz": 0.138}, "H6": {"Vzz_1e21_V_per_m2": 2.61, "asymmetry": 0.08, "isotope": "2H", "quadrupole_coupling_size_MHz": 0.18, "highest_NQR_line_MHz": 0.139}, "H7": {"Vzz_1e21_V_per_m2": 2.83, "asymmetry": 0.18, "isotope": "2H", "quadrupole_coupling_size_MHz": 0.195, "highest_NQR_line_MHz": 0.155}, "H8": {"Vzz_1e21_V_per_m2": 2.63, "asymmetry": 0.09, "isotope": "2H", "quadrupole_coupling_size_MHz": 0.182, "highest_NQR_line_MHz": 0.14}, "H9": {"Vzz_1e21_V_per_m2": 2.76, "asymmetry": 0.05, "isotope": "2H", "quadrupole_coupling_size_MHz": 0.191, "highest_NQR_line_MHz": 0.145}, "H10": {"Vzz_1e21_V_per_m2": 2.82, "asymmetry": 0.06, "isotope": "2H", "quadrupole_coupling_size_MHz": 0.195, "highest_NQR_line_MHz": 0.149}, "O": {"Vzz_1e21_V_per_m2": 15.9, "asymmetry": 0.92, "isotope": "17O", "quadrupole_coupling_size_MHz": 9.82, "highest_NQR_line_MHz": 2.63}, "N": {"Vzz_1e21_V_per_m2": -8.06, "asymmetry": 0.24, "isotope": "14N", "quadrupole_coupling_size_MHz": 3.99, "highest_NQR_line_MHz": 3.23}, "Br": {"Vzz_1e21_V_per_m2": 73.7, "asymmetry": 0.11, "Vzz_axis": "towards a neighbouring C", "isotope": "79Br", "quadrupole_coupling_size_MHz": 550, "highest_NQR_line_MHz": 276}}}, "structure": {"cell": {"a": 22.227, "b": 5.827, "c": 7.222, "beta": 107.22}, "sites": [["C", "4a", 0, 0.036, 0], ["C", "4a", 0.022, 0.4537, 0.8454], ["C", "4a", 0.06, 0.0843, 0.9886], ["C", "4a", 0.0701, 0.2933, 0.9108], ["C", "4a", 0.27, 0.1619, 0.5915], ["C", "4a", 0.2836, 0.314, 0.4371], ["C", "4a", 0.3892, 0.3684, 0.4557], ["C", "4a", 0.4507, 0.3068, 0.4355], ["C", "4a", 0.4624, 0.0971, 0.3573], ["H", "4a", 0.0313, 0.3849, 0.2845], ["H", "4a", 0.098, 0.0386, 0.5382], ["H", "4a", 0.2229, 0.2056, 0.6012], ["H", "4a", 0.2447, 0.2959, 0.3028], ["H", "4a", 0.2693, -0.0183, 0.5471], ["H", "4a", 0.2867, 0.4941, 0.4831], ["H", "4a", 0.3301, 0.043, 0.8249], ["H", "4a", 0.3863, 0.4639, 0.021], ["H", "4a", 0.4245, 0.0264, 0.8058], ["H", "4a", 0.4911, 0.3734, 0.0601], ["O", "4a", 0.3161, 0.1974, 0.7713], ["N", "4a", 0.3411, 0.2393, 0.4004], ["Br", "4a", 0.1508, 0.3596, 0.8853]], "relaxed_in": "r²SCAN+rVV10", "starting_structure": "a measured one from the Crystallography Open Database"}, "ground_state": {"method": "r²SCAN+rVV10", "program": "dft", "energy_above_hull_meV_per_atom": 261, "magnetic_order": "none"}, "notes_on_the_results": {"notes": ["Among the atoms of Br, Vzz lies along 2 different directions.", "By Löwdin's projections, Br's p orbital along the axis of Vzz holds 1.20 electrons, and the two across it 1.94 each on average. These counts move charge from anions to cations, so they compare only between sites with like neighbours, and to about 0.03 electron. In our tests such counts followed large changes of a gradient, but not always those of about 10%.", "Where the asymmetry is near 1, Vzz's sign and axis say little.", "The remaining notes are on the crystal's structure and ground state.", "Its volume ends 5% smaller than in the measured structure from which it began. The calculation leaves out thermal and zero-point expansion."]}, "run_times": {"this_property": ["r²SCAN+rVV10 single point with electric field gradients (44 atoms, 100 k-points): 22 s on 16 vCPUs (AMD EPYC).", "r²SCAN+rVV10 single point (44 atoms, 100 k-points): 29 s on 16 vCPUs (AMD EPYC).", "Together these used 14 vCPU-minutes."]}}